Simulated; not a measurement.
{"series": "Capture at the levels of v_P in zinc-blende GaP", "what_changes": "the charge", "about": "These values are gathered from the members' own records, and the series may have further members that aren't given here. A pair of members is compared in the methods that have both. The methods disagree on it if two put it in opposite orders, each by more than any stated margin, and it's otherwise too close to tell if one is within that margin. Signs are counted likewise. A percentage is null where the mean size is within the margin. Agreement between methods doesn't show that they're right.", "quantities": [{"quantity": "the level above the valence band, in eV", "methods_and_checks": ["DFT, in supercells of 120 to 224 sites, with the screened hybrid HSE06, r²SCAN with 1/ε∞ of exact exchange (DD-r²SCAN), the middle-range hybrid HISS and plain r²SCAN. Each has its own band edges and its own curves, along the line between the two charges' minima. A small v is a vacancy. HSE06's levels passed their lab check, missing 55 measured ones, mostly in Si, Ge and GaN, by 0.13 eV on average (10% of the gap), while HISS's and r²SCAN's failed it. HSE06's differences within a host missed by 0.14 eV, nearly their own mean size, its only three in oxides were about 0.4 eV too shallow, and no gate oxide or silicon nitride was checked."], "members": [{"member": "(+3/+2)", "note": "+2 is never the stable charge. Its own record has further notes. It's outside the gap in r²SCAN.", "HSE06": 0.26, "DD-r²SCAN": 0.24, "r²SCAN": -0.06}, {"member": "(+2/+1)", "note": "+2 is never the stable charge. Its own record has further notes. It's outside the gap in r²SCAN.", "HSE06": 0.08, "HISS": 0.4, "r²SCAN": -0.16}, {"member": "(+1/0)", "note": "0 is never the stable charge.", "HSE06": 1.3, "DD-r²SCAN": 1.29}, {"member": "(0/-1)", "note": "0 is never the stable charge."}, {"member": "(-1/-2)", "note": "-2 is never the stable charge.", "HSE06": 2.1, "DD-r²SCAN": 2.08, "HISS": 2.4, "r²SCAN": 1.74}, {"member": "(-2/-3)", "note": "-2 is never the stable charge. Its own record has further notes. The search for starts, in HSE06 or r²SCAN, met a state well under its own lowest v_P(-3), at this charge or another, in which the host had rearranged further or another defect had formed. That state wasn't taken as a start.", "HSE06": 2.04, "DD-r²SCAN": 2.07, "r²SCAN": 1.73}]}, {"quantity": "the mean of the two charges' relaxation energies, in eV", "methods_and_checks": ["DFT, in supercells of 120 to 224 sites, with the screened hybrid HSE06, r²SCAN with 1/ε∞ of exact exchange (DD-r²SCAN), the middle-range hybrid HISS and plain r²SCAN. Each has its own band edges and its own curves, along the line between the two charges' minima. A small v is a vacancy. These missed their lab check: 20 in HSE06, mostly in GaN, were too large by 0.17 eV on average (53% of their mean), as an offset and not a factor, though changes within a host were good to 28%."], "members": [{"member": "(+3/+2)", "note": "+2 is never the stable charge. Its own record has further notes.", "DD-r²SCAN": 0.4, "HISS": 0.4, "r²SCAN": 0.38}, {"member": "(+2/+1)", "note": "+2 is never the stable charge. Its own record has further notes. HSE06's, DD-r²SCAN's and r²SCAN's rest on an extended curve.", "HSE06": 0.65, "DD-r²SCAN": 0.61, "HISS": 0.64, "r²SCAN": 0.55}, {"member": "(+1/0)", "note": "0 is never the stable charge.", "DD-r²SCAN": 0.4}, {"member": "(0/-1)", "note": "0 is never the stable charge.", "HSE06": 0.52}, {"member": "(-1/-2)", "note": "-2 is never the stable charge.", "HSE06": 0.28, "DD-r²SCAN": 0.29, "HISS": 0.28, "r²SCAN": 0.27}, {"member": "(-2/-3)", "note": "-2 is never the stable charge. Its own record has further notes.", "HSE06": 0.45, "DD-r²SCAN": 0.44, "r²SCAN": 0.39}]}, {"quantity": "the classical barrier to capturing an electron, in eV, where the level is in the gap and the curves give one under 2.5", "methods_and_checks": ["DFT, in supercells of 120 to 224 sites, with the screened hybrid HSE06, r²SCAN with 1/ε∞ of exact exchange (DD-r²SCAN), the middle-range hybrid HISS and plain r²SCAN. Each has its own band edges and its own curves, along the line between the two charges' minima. A small v is a vacancy. These missed their lab check: half of 16 in HSE06 were 0.12 to 2.3 eV where the measured activation energy is under 0.09, so a high one doesn't show that the real capture is slow."], "members": [{"member": "(+3/+2)", "note": "+2 is never the stable charge. Its own record has further notes. HSE06's is not found, as the level stops moving."}, {"member": "(+2/+1)", "note": "+2 is never the stable charge. Its own record has further notes. HSE06's is not found, as the level stops moving."}, {"member": "(+1/0)", "note": "0 is never the stable charge. HSE06's is 0.3 to 0.5, by where the extension begins."}, {"member": "(0/-1)", "note": "0 is never the stable charge. HSE06's rests on an extended curve."}, {"member": "(-1/-2)", "note": "-2 is never the stable charge. DD-r²SCAN's rests on an extended curve.", "HSE06": 0.01, "DD-r²SCAN": 0.0, "HISS": 0.02, "r²SCAN": 0.02}, {"member": "(-2/-3)", "note": "-2 is never the stable charge. Its own record has further notes.", "HSE06": 0.03, "DD-r²SCAN": 0.02, "r²SCAN": 0.05}]}, {"quantity": "the classical barrier to capturing a hole, in eV, where the level is in the gap and the curves give one under 2.5", "methods_and_checks": ["DFT, in supercells of 120 to 224 sites, with the screened hybrid HSE06, r²SCAN with 1/ε∞ of exact exchange (DD-r²SCAN), the middle-range hybrid HISS and plain r²SCAN. Each has its own band edges and its own curves, along the line between the two charges' minima. A small v is a vacancy. These missed their lab check: half of 16 in HSE06 were 0.12 to 2.3 eV where the measured activation energy is under 0.09, so a high one doesn't show that the real capture is slow."], "members": [{"member": "(+3/+2)", "note": "+2 is never the stable charge. Its own record has further notes.", "HSE06": 0.02, "DD-r²SCAN": 0.02, "HISS": 0.0}, {"member": "(+2/+1)", "note": "+2 is never the stable charge. Its own record has further notes.", "HISS": 0.03}, {"member": "(+1/0)", "note": "0 is never the stable charge. HSE06's and DD-r²SCAN's rest on an extended curve."}, {"member": "(0/-1)", "note": "0 is never the stable charge. HSE06's rests on an extended curve."}, {"member": "(-1/-2)", "note": "-2 is never the stable charge. HSE06's is not found, as too few points count."}, {"member": "(-2/-3)", "note": "-2 is never the stable charge. Its own record has further notes. HSE06's is not found, as the level stops moving. r²SCAN's rests on an extended curve."}]}]}